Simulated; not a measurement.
{"formula": "Ni4PdPt", "space_group": "F-43m", "property": "magnetic ground state among collinear orders", "method": {"name": "r²SCAN", "program": "dft", "known_error": "On metals of V to Ni other than oxides and halides in our tests, it told rightly whether a magnet has a net moment or is an antiferromagnet in 82 of 96, made strong magnets' net moments 14% too large on average, and gave moments to 13 of 22 that have no magnetic order. Its competing phases and elements may have used any of our builds. Put on one zero, their energies agreed within 0.13 meV per atom in nine of ten, but about one magnetic run in fifty ended in another state."}, "notes": ["The moments are spins alone, and a site's is that within a sphere whose radius is about 0.4 of its atom's shortest bond.", "The values with spin–orbit coupling rest on a further run, with no atom moved and the spins started along c. All the others leave it out.", "Moments that are too large can reverse the polarisation's sign, as they do in iron.", "In our tests r²SCAN made most magnetic metals' net moments too large, a few by over half. A weak moment can be several times too large, and even a large one may not be real."], "caution": "Some of these results are doubtful; see the notes after them.", "structure": {"cell": {"a": 6.619}, "sites": [["Ni", "16e", 0.6248, 0.6248, 0.6248], ["Pd", "4a", 0, 0, 0], ["Pt", "4c", 0.25, 0.25, 0.25]], "relaxed_in": "r²SCAN", "starting_structure": "a calculated one from the Alexandria database"}, "values": {"magnetic_order": "ferromagnetic", "kind_of_order_is_decided_in_this_method": true, "net_moment_μB_per_formula_unit": 3.29, "magnetisation_T": 0.53, "site_moments_μB": {"Ni": 0.78, "Pd": 0.15, "Pt": 0.25}, "spin_polarisation_at_fermi_level_percent": -83, "with_spin_orbit": {"sizes_of_spin_moments_μB": {"Ni": 0.74, "Pt": 0.24}, "net_spin_moment_μB_per_formula_unit": 3.07}, "without_it_on_the_same_k_points": {"sizes_of_spin_moments_μB": {"Ni": 0.75, "Pt": 0.24}, "net_spin_moment_μB_per_formula_unit": 3.1}, "list_of_orders": [{"order": "parallel spins", "energy_meV_per_magnetic_atom": 0}, {"order": "spins opposed in 1/4 of the Ni–Ni pairs at 2.34 Å and half at 4.05 Å", "energy_meV_per_magnetic_atom": 36}, {"order": "spins opposed in 1/3 of the Ni–Ni pairs at 2.34 Å and 2/3 at 4.05 Å", "energy_meV_per_magnetic_atom": 47}, {"order": "spins opposed in 2/3 of the Ni–Ni pairs at 2.34 Å and 1/3 at 4.05 Å (0.2 μB on Ni)", "energy_meV_per_magnetic_atom": 82}]}, "ground_state": {"method": "r²SCAN", "program": "dft", "energy_above_hull_meV_per_atom": 101}, "notes_on_the_results": {"notes": ["By their coarse meshes of k-points, the list's energies can be several meV off.", "The polarisation is averaged over about 0.1 eV, and is negative since it favours the minority spin.", "This is the lowest state found from eight collinear starts. The list's distances and energies, per Ni, are from rougher runs with fewer k-points, on the structure relaxed from parallel spins. With the two compared states relaxed and with the full k-points, the best other state lies 32 meV per Ni higher. The list leaves out further states, from +45 up."]}}